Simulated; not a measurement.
{"formula": "WOF3", "space_group": "C2/m", "property": "Bader charges", "method": {"name": "r²SCAN+U+rVV10 (U = 3 eV on W), with Bader's analysis of the density", "program": "our DFT code", "known_error": "In our tests on over 100 crystals, our DFT code's and VASP's mean charges of an element differed by 0.01 e in the median, and by about 0.3 e at most, in perchlorates, where our DFT code's match a calculation with all the electrons."}, "notes": ["Sites are numbered by element in the order of the structure's list, and are given only where an element's atoms differ by 0.05 e or more.", "A Bader charge is not an oxidation state: in a salt it's usually smaller, and in an alloy it also counts how the atoms share the space.", "Our own script averages the atoms' charges, and gives any maximum of the density on a bond between two like atoms of a non-metal or metalloid to those atoms.", "The values leave out spin–orbit coupling.", "The remaining notes are on the crystal's structure and ground state.", "The magnetic orders were compared without spin–orbit coupling, which is strong on W, and can change which is lowest.", "r²SCAN+U+rVV10 can choose the wrong magnetic order, or give one to a crystal that really has none.", "A U can give moments to a compound with one d electron that really has none, as it does the metal SrVO₃, and VO₂, whose ions really pair."], "caution": "The crystal's structure or ground state is in some doubt; see the notes after the results.", "structure": {"cell": {"a": 5.527, "b": 8.126, "c": 5.509, "beta": 90.17}, "sites": [["W", "4i", 0.2228, 0, 0.2491], ["O", "2a", 0, 0, 0], ["O", "2c", 0, 0, 0.5], ["F", "2b", 0, 0.5, 0], ["F", "2d", 0, 0.5, 0.5], ["F", "8j", 0.2185, 0.2732, 0.756]], "relaxed_in": "r²SCAN+U+rVV10 (U = 3 eV on W)", "starting_structure": "a guess, made by putting other elements into another crystal's structure, and relaxing or resizing it with learned potentials"}, "values": {"mean_charges_e": {"W": 3.07, "O": -1.04, "F": -0.68}, "charges_of_unlike_sites_e": {"O1": -1.0, "O2": -1.08, "F1": -0.73, "F2": -0.73, "F3": -0.65}, "mean_basin_volumes_Å3": {"W": 9.6, "O": 13.0, "F": 13.1}}, "ground_state": {"method": "r²SCAN+U+rVV10", "program": "our DFT code", "energy_above_hull_meV_per_atom": 0, "magnetic_order": "antiferromagnetic"}, "notes_on_the_results": {"notes": ["The remaining notes are on the crystal's structure and ground state.", "The crystal's structure is within 0.1 Å of space group Cmcm.", "The crystal's relaxation began in space group Cmcm with 10 atoms in the primitive cell, and didn't keep that symmetry.", "The gap in r²SCAN+U+rVV10 may be too narrow, but a U on Mo or W can also open a gap in a crystal that is really a metal."]}, "run_times": {"this_property": ["Our DFT code, r²SCAN+U+rVV10 single point with Bader charges (20 atoms, 168 k-points, spin-polarised): 26 s on 16 vCPUs (AMD EPYC)."]}}